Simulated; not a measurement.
{"material": "amorphous B₁O₀.₃₃N₀.₇₈ on Si", "family": "amorphous insulators on silicon, germanium and other cubic channels", "design": {"channel": "Si", "host": "B", "guest": null, "share": 0.2, "nitrogen": 0.7}, "what": "one periodic stack of amorphous B₁O₀.₃₃N₀.₇₈ and Si(001), with two interfaces", "formula": "B81N71O31Si88", "method": "A stack is periodic, with two abrupt interfaces on Si(001), and has no native oxide, interlayer, hydrogen or fixed charge. The insulator has just enough extra anions to take the electrons of the faces' cut bonds. The insulator was melted and quenched between the faces by the learned potential PET-MAD, with every mass set to 25 u, under restraints that keep the channel whole, its back bonds free of anions, the anions apart and the film unpolarised. Then r²SCAN relaxed it for up to about eight steps at one k-point, with the channel's inner planes held, and lined up the two sides by the potentials at their atoms. The insulator's edges are medians over 6 cells of the glass alone, which PET-MAD quenched and r²SCAN relaxed. They are from PBE0 with 1/ε∞ of exact exchange, in one snapshot of PET-MAD's zero-point and 300 K vibrations. The channel's edges are HSE06's at r²SCAN's lattice, with the valence edge raised as spin–orbit coupling raises r²SCAN's. The code is our DFT code, but for the channel's lattice and spin–orbit shift and the glass's ε∞, which are VASP's.", "check_against_measurements": {"summary": "This method failed its check, against internal photoemission from one group on 12 channels and photoemission from seven groups on silicon. Between channels, a change in the insulator's conduction edge over the channel's valence edge was 0.68 eV off (root mean square), where 0.5 was allowed and predicting no change gives 0.70. A change of insulator was 0.69 eV off for electrons, against 0.64, and 0.87 for holes, against 0.92. Without silica, both were about twice as far off as predicting no change. Against internal photoemission, the conduction edges of insulators other than silica lay 0.5 eV too low on silicon, on average, and 0.5 eV too high on germanium. Barriers for holes were 0.7 eV too high on average, and Al₂O₃'s and HfO₂'s on silicon 0.9 to 2.3 eV too high. Nine of the alloy channels weren't compared, SiGe among them. The channel's gap, which the barrier for electrons subtracts, is unchecked, as are the density, the permittivity and the bonds.", "properties": {}}, "caveats": ["The potential feels no long-range field, and it sets where the ions near the interface end up, and so the interface's dipole. Melting eight pairs again in r²SCAN moved their mean barriers by up to 0.7 eV, and the standard errors leave that out.", "A stack has a gap if r²SCAN gives it over 0.3 eV at its one k-point. The others are averaged in, and the mean is unsound if they are the majority.", "By our own rule, a cell is partly crystallised if its cations' strongest Bragg peak is over half a perfect crystal's. Glassy ones have 0.15 to 0.4 of it, and some lie between.", "The hybrid's gaps of these glasses can miss those of real films by about 2 eV either way. Silica's is 9.9 eV against a measured 8.9 (Afanas'ev and Stesmans, 2000)."], "this_stack": {"electron_barrier_ev": null, "hole_barrier_ev": null, "r2scan_gap_at_one_k_point_ev": 0.038}, "mean_of_all_stacks": {"electron_barrier_ev": null, "hole_barrier_ev": null, "percent_with_a_gap": 0.0}, "partly_crystallised": false, "strongest_bragg_peak_of_the_cations": 0.124, "mean_atom_of_the_channel_faces": {"bonds_to_insulator_anions": 1.812, "bonds_to_insulator_cations": 0.125, "bonds_along_the_face": 0.125, "share_with_under_four_bonds": 0.062}, "largest_force_left_ev_angstrom": 0.072, "quench_ps": 13.8, "structure_from_learned_potential": {"lattice_angstrom": [[10.88, 0.0, 0.0], [0.0, 10.88, 0.0], [0.0, 0.0, 33.5]], "sites_fractional": [["Si", 0.0423, 0.0445, 0.4157], ["Si", 0.2522, 0.252, 0.3981], ["Si", 0.0365, 0.5227, 0.4057], ["Si", 0.2411, 0.7286, 0.3946], ["Si", 0.5398, 0.0551, 0.4108], ["Si", 0.7003, 0.1982, 0.391], ["Si", 0.4485, 0.4532, 0.4064], ["Si", 0.7658, 0.7629, 0.4051], ["Si", 0.126, 0.3812, 0.3609], ["Si", 0.384, 0.1209, 0.364], ["Si", 0.1232, 0.8869, 0.3667], ["Si", 0.3782, 0.6088, 0.3604], ["Si", 0.6177, 0.3761, 0.3659], ["Si", 0.8871, 0.1239, 0.3685], ["Si", 0.6239, 0.8863, 0.37], ["Si", 0.8869, 0.6299, 0.3655], ["Si", 0.997, 0.2522, 0.3244], ["Si", 0.253, 0.9994, 0.3247], ["Si", 0.0038, 0.7575, 0.3248], ["Si", 0.2498, 0.4979, 0.3206], ["Si", 0.5005, 0.2497, 0.3234], ["Si", 0.7522, 0.002, 0.3269], ["Si", 0.504, 0.753, 0.3267], ["Si", 0.7532, 0.5022, 0.3268], ["Si", 0.125, 0.125, 0.2842], ["Si", 0.375, 0.375, 0.2842], ["Si", 0.125, 0.625, 0.2842], ["Si", 0.375, 0.875, 0.2842], ["Si", 0.625, 0.125, 0.2842], ["Si", 0.875, 0.375, 0.2842], ["Si", 0.625, 0.625, 0.2842], ["Si", 0.875, 0.875, 0.2842], ["Si", 0.0, 0.0, 0.2436], ["Si", 0.25, 0.25, 0.2436], ["Si", 0.0, 0.5, 0.2436], ["Si", 0.25, 0.75, 0.2436], ["Si", 0.5, 0.0, 0.2436], ["Si", 0.75, 0.25, 0.2436], ["Si", 0.5, 0.5, 0.2436], ["Si", 0.75, 0.75, 0.2436], ["Si", 0.125, 0.375, 0.203], ["Si", 0.375, 0.125, 0.203], ["Si", 0.125, 0.875, 0.203], ["Si", 0.375, 0.625, 0.203], ["Si", 0.625, 0.375, 0.203], ["Si", 0.875, 0.125, 0.203], ["Si", 0.625, 0.875, 0.203], ["Si", 0.875, 0.625, 0.203], ["Si", 0.0, 0.25, 0.1624], ["Si", 0.25, 0.0, 0.1624], ["Si", 0.0, 0.75, 0.1624], ["Si", 0.25, 0.5, 0.1624], ["Si", 0.5, 0.25, 0.1624], ["Si", 0.75, 0.0, 0.1624], ["Si", 0.5, 0.75, 0.1624], ["Si", 0.75, 0.5, 0.1624], ["Si", 0.125, 0.125, 0.1218], ["Si", 0.375, 0.375, 0.1218], ["Si", 0.125, 0.625, 0.1218], ["Si", 0.375, 0.875, 0.1218], ["Si", 0.625, 0.125, 0.1218], ["Si", 0.875, 0.375, 0.1218], ["Si", 0.625, 0.625, 0.1218], ["Si", 0.875, 0.875, 0.1218], ["Si", 0.9982, 0.0014, 0.0785], ["Si", 0.2547, 0.247, 0.082], ["Si", 0.0035, 0.5017, 0.0802], ["Si", 0.2513, 0.7495, 0.078], ["Si", 0.496, 0.0003, 0.0798], ["Si", 0.7581, 0.2399, 0.0856], ["Si", 0.5069, 0.4973, 0.0814], ["Si", 0.7431, 0.7573, 0.0801], ["Si", 0.144, 0.3791, 0.0417], ["Si", 0.3715, 0.1242, 0.0379], ["Si", 0.1224, 0.8785, 0.0358], ["Si", 0.3847, 0.6179, 0.039], ["Si", 0.6392, 0.3602, 0.0468], ["Si", 0.878, 0.1414, 0.0383], ["Si", 0.626, 0.8906, 0.0367], ["Si", 0.8646, 0.6243, 0.0418], ["Si", 0.0119, 0.2746, 0.9999], ["Si", 0.2058, 0.0474, 0.9959], ["Si", 0.9867, 0.7439, 0.0007], ["Si", 0.3013, 0.4566, 0.9973], ["Si", 0.5112, 0.2497, 0.0031], ["Si", 0.7235, 0.0564, 0.9963], ["Si", 0.503, 0.7519, 0.9996], ["Si", 0.7995, 0.4449, 0.0066], ["B", 0.3728, 0.2098, 0.5378], ["N", 0.5302, 0.2869, 0.9184], ["O", 0.5846, 0.3547, 0.7789], ["O", 0.0594, 0.6188, 0.4922], ["N", 0.2351, 0.5153, 0.9541], ["B", 0.0071, 0.4505, 0.7578], ["N", 0.9799, 0.4293, 0.4409], ["B", 0.9871, 0.6881, 0.7486], ["N", 0.5869, 0.4441, 0.8654], ["B", 0.2304, 0.9658, 0.7437], ["B", 0.503, 0.8439, 0.8889], ["B", 0.5434, 0.8053, 0.573], ["N", 0.7298, 0.7042, 0.7474], ["B", 0.6908, 0.7482, 0.6593], ["N", 0.9805, 0.9145, 0.6682], ["O", 0.1766, 0.9296, 0.5369], ["B", 0.7194, 0.1067, 0.6031], ["N", 0.5091, 0.0647, 0.4588], ["N", 0.5849, 0.6685, 0.9648], ["B", 0.6321, 0.2165, 0.9334], ["N", 0.8399, 0.8241, 0.4477], ["N", 0.9674, 0.5301, 0.9122], ["B", 0.1729, 0.6332, 0.9593], ["B", 0.3998, 0.0162, 0.5685], ["O", 0.0308, 0.4121, 0.7208], ["B", 0.8335, 0.0028, 0.8764], ["B", 0.8058, 0.5228, 0.6571], ["B", 0.3042, 0.1752, 0.7584], ["B", 0.5195, 0.1107, 0.6465], ["B", 0.1387, 0.6783, 0.4652], ["N", 0.2891, 0.019, 0.5928], ["B", 0.8596, 0.9068, 0.9428], ["O", 0.3893, 0.5395, 0.8418], ["N", 0.7934, 0.5594, 0.8626], ["N", 0.298, 0.8745, 0.762], ["B", 0.8789, 0.6262, 0.8388], ["O", 0.9565, 0.3834, 0.7877], ["O", 0.2272, 0.0203, 0.9467], ["N", 0.7568, 0.6222, 0.9314], ["B", 0.2896, 0.0574, 0.6361], ["B", 0.0161, 0.8903, 0.7093], ["N", 0.0436, 0.245, 0.8388], ["B", 0.9877, 0.5138, 0.9566], ["N", 0.9569, 0.7382, 0.6241], ["N", 0.7134, 0.2509, 0.8978], ["O", 0.2273, 0.7407, 0.9473], ["B", 0.8387, 0.5646, 0.9034], ["O", 0.7898, 0.0034, 0.956], ["B", 0.8023, 0.038, 0.7304], ["N", 0.4865, 0.7056, 0.5941], ["B", 0.7833, 0.7224, 0.4675], ["B", 0.0325, 0.7987, 0.5938], ["N", 0.4114, 0.0976, 0.5303], ["B", 0.4552, 0.4759, 0.8702], ["O", 0.6652, 0.5178, 0.4925], ["B", 0.8292, 0.0359, 0.5412], ["B", 0.7672, 0.1369, 0.6581], ["B", 0.966, 0.3473, 0.4675], ["N", 0.1102, 0.9577, 0.7246], ["O", 0.1182, 0.2475, 0.5343], ["N", 0.836, 0.9285, 0.5146], ["N", 0.3236, 0.5228, 0.5884], ["N", 0.399, 0.4199, 0.7419], ["B", 0.681, 0.5161, 0.844], ["N", 0.9407, 0.7906, 0.7315], ["B", 0.1844, 0.9579, 0.5768], ["O", 0.9171, 0.8331, 0.9689], ["B", 0.0489, 0.6731, 0.5269], ["N", 0.9281, 0.1267, 0.5517], ["B", 0.1409, 0.1102, 0.9371], ["N", 0.0457, 0.1861, 0.7065], ["B", 0.0623, 0.3115, 0.6964], ["B", 0.2383, 0.6731, 0.6436], ["N", 0.8338, 0.1442, 0.6199], ["N", 0.1416, 0.6367, 0.4244], ["N", 0.6595, 0.83, 0.5523], ["O", 0.8292, 0.304, 0.839], ["O", 0.9267, 0.5261, 0.6439], ["O", 0.6827, 0.4548, 0.9733], ["B", 0.3429, 0.7908, 0.9406], ["B", 0.8934, 0.9257, 0.4724], ["O", 0.4069, 0.8364, 0.9727], ["O", 0.771, 0.8419, 0.6505], ["N", 0.3458, 0.351, 0.4212], ["N", 0.8065, 0.1281, 0.6982], ["N", 0.6738, 0.4897, 0.7296], ["B", 0.0586, 0.5573, 0.8811], ["B", 0.1503, 0.0792, 0.7036], ["B", 0.999, 0.2072, 0.5266], ["O", 0.1136, 0.1352, 0.8979], ["N", 0.7135, 0.0516, 0.5642], ["N", 0.7059, 0.6568, 0.4394], ["B", 0.3879, 0.423, 0.569], ["N", 0.6257, 0.801, 0.9013], ["B", 0.2701, 0.4955, 0.9139], ["N", 0.0875, 0.9163, 0.6026], ["N", 0.3403, 0.7263, 0.6517], ["N", 0.3874, 0.4429, 0.9056], ["O", 0.3932, 0.7948, 0.9033], ["N", 0.2618, 0.0906, 0.7298], ["B", 0.4383, 0.361, 0.9354], ["B", 0.9359, 0.1602, 0.5948], ["N", 0.0514, 0.6219, 0.9747], ["B", 0.7361, 0.5795, 0.521], ["N", 0.2254, 0.2301, 0.7872], ["N", 0.625, 0.1666, 0.9732], ["B", 0.7006, 0.4223, 0.6961], ["B", 0.3949, 0.5399, 0.7457], ["O", 0.2058, 0.585, 0.8096], ["B", 0.0901, 0.3177, 0.6224], ["N", 0.6728, 0.5499, 0.8013], ["B", 0.6347, 0.4831, 0.5658], ["N", 0.403, 0.1088, 0.6484], ["B", 0.0192, 0.1613, 0.873], ["N", 0.3543, 0.9206, 0.4881], ["N", 0.394, 0.6597, 0.7471], ["B", 0.201, 0.5082, 0.6034], ["B", 0.1457, 0.2366, 0.814], ["B", 0.0838, 0.6007, 0.8084], ["N", 0.9335, 0.4047, 0.9775], ["N", 0.7452, 0.523, 0.5595], ["O", 0.1098, 0.3511, 0.6606], ["B", 0.346, 0.7676, 0.7559], ["N", 0.5013, 0.9368, 0.574], ["O", 0.5184, 0.5266, 0.4421], ["B", 0.7285, 0.8699, 0.8864], ["B", 0.7671, 0.8166, 0.5276], ["B", 0.0839, 0.9622, 0.6437], ["N", 0.4093, 0.352, 0.9772], ["N", 0.8571, 0.888, 0.8998], ["N", 0.9803, 0.0091, 0.4586], ["N", 0.7177, 0.9666, 0.8581], ["B", 0.7388, 0.656, 0.7875], ["B", 0.4701, 0.3309, 0.7605], ["O", 0.8976, 0.0807, 0.754], ["N", 0.1412, 0.3952, 0.5906], ["B", 0.3184, 0.831, 0.4589], ["N", 0.7888, 0.6974, 0.5093], ["B", 0.613, 0.3372, 0.8893], ["N", 0.5773, 0.0672, 0.8093], ["O", 0.3495, 0.8057, 0.4211], ["N", 0.1422, 0.5988, 0.6297], ["N", 0.0998, 0.1634, 0.9744], ["N", 0.6438, 0.1161, 0.6394], ["B", 0.4612, 0.7378, 0.6377], ["B", 0.5975, 0.9921, 0.8416], ["B", 0.2402, 0.8795, 0.5073], ["O", 0.0401, 0.211, 0.6097], ["B", 0.8099, 0.2244, 0.8715], ["O", 0.1504, 0.1529, 0.419], ["B", 0.6388, 0.4623, 0.7712], ["O", 0.4978, 0.9289, 0.8597], ["B", 0.8972, 0.8294, 0.6487], ["B", 0.4435, 0.5852, 0.5863], ["N", 0.4365, 0.2024, 0.7633], ["B", 0.7094, 0.6135, 0.717], ["N", 0.2139, 0.7765, 0.4795], ["B", 0.1869, 0.3205, 0.5582], ["N", 0.0502, 0.7308, 0.5591], ["N", 0.3252, 0.3196, 0.5503], ["B", 0.6268, 0.9548, 0.5612], ["O", 0.7531, 0.9226, 0.7329], ["B", 0.6753, 0.5713, 0.9611], ["B", 0.9284, 0.1468, 0.719], ["O", 0.835, 0.7035, 0.8097], ["B", 0.9407, 0.3101, 0.8211], ["N", 0.7409, 0.6329, 0.675], ["N", 0.0097, 0.607, 0.8432], ["B", 0.0032, 0.6194, 0.6335], ["N", 0.1923, 0.5363, 0.8809], ["O", 0.9439, 0.2611, 0.4934], ["N", 0.8936, 0.1201, 0.8765], ["O", 0.5663, 0.7714, 0.6581], ["B", 0.6533, 0.7091, 0.9299], ["B", 0.433, 0.0277, 0.4888], ["N", 0.028, 0.5868, 0.7666], ["B", 0.5074, 0.1304, 0.787], ["B", 0.2644, 0.5552, 0.8447], ["B", 0.6283, 0.5659, 0.4565], ["B", 0.8062, 0.8117, 0.7383], ["N", 0.177, 0.042, 0.6587], ["N", 0.7472, 0.404, 0.6608], ["N", 0.5105, 0.4744, 0.5706]]}, "structure_after_r2scan": {"lattice_angstrom": [[10.88, 0.0, 0.0], [0.0, 10.88, 0.0], [0.0, 0.0, 33.5]], "sites_fractional": [["Si", 0.0338, 0.0423, 0.4172], ["Si", 0.2452, 0.2476, 0.4003], ["Si", 0.0289, 0.5203, 0.4073], ["Si", 0.2386, 0.7224, 0.3974], ["Si", 0.5302, 0.0504, 0.4127], ["Si", 0.6949, 0.1913, 0.3922], ["Si", 0.4486, 0.4465, 0.4071], ["Si", 0.7601, 0.759, 0.4064], ["Si", 0.1213, 0.3807, 0.3621], ["Si", 0.3799, 0.1178, 0.3645], ["Si", 0.1232, 0.8836, 0.3688], ["Si", 0.3763, 0.6051, 0.3621], ["Si", 0.6183, 0.3697, 0.3655], ["Si", 0.8845, 0.1236, 0.369], ["Si", 0.6187, 0.8825, 0.3706], ["Si", 0.8826, 0.6294, 0.3661], ["Si", 0.9955, 0.2507, 0.3249], ["Si", 0.2495, 0.9965, 0.3253], ["Si", 0.0031, 0.756, 0.3256], ["Si", 0.2478, 0.4955, 0.3216], ["Si", 0.4966, 0.2462, 0.3236], ["Si", 0.749, 0.999, 0.3272], ["Si", 0.5012, 0.7497, 0.3271], ["Si", 0.7512, 0.5009, 0.3269], ["Si", 0.125, 0.125, 0.2842], ["Si", 0.375, 0.375, 0.2842], ["Si", 0.125, 0.625, 0.2842], ["Si", 0.375, 0.875, 0.2842], ["Si", 0.625, 0.125, 0.2842], ["Si", 0.875, 0.375, 0.2842], ["Si", 0.625, 0.625, 0.2842], ["Si", 0.875, 0.875, 0.2842], ["Si", 0.0, 0.0, 0.2436], ["Si", 0.25, 0.25, 0.2436], ["Si", 0.0, 0.5, 0.2436], ["Si", 0.25, 0.75, 0.2436], ["Si", 0.5, 0.0, 0.2436], ["Si", 0.75, 0.25, 0.2436], ["Si", 0.5, 0.5, 0.2436], ["Si", 0.75, 0.75, 0.2436], ["Si", 0.125, 0.375, 0.203], ["Si", 0.375, 0.125, 0.203], ["Si", 0.125, 0.875, 0.203], ["Si", 0.375, 0.625, 0.203], ["Si", 0.625, 0.375, 0.203], ["Si", 0.875, 0.125, 0.203], ["Si", 0.625, 0.875, 0.203], ["Si", 0.875, 0.625, 0.203], ["Si", 0.0, 0.25, 0.1624], ["Si", 0.25, 0.0, 0.1624], ["Si", 0.0, 0.75, 0.1624], ["Si", 0.25, 0.5, 0.1624], ["Si", 0.5, 0.25, 0.1624], ["Si", 0.75, 0.0, 0.1624], ["Si", 0.5, 0.75, 0.1624], ["Si", 0.75, 0.5, 0.1624], ["Si", 0.125, 0.125, 0.1218], ["Si", 0.375, 0.375, 0.1218], ["Si", 0.125, 0.625, 0.1218], ["Si", 0.375, 0.875, 0.1218], ["Si", 0.625, 0.125, 0.1218], ["Si", 0.875, 0.375, 0.1218], ["Si", 0.625, 0.625, 0.1218], ["Si", 0.875, 0.875, 0.1218], ["Si", 0.997, 0.0013, 0.0786], ["Si", 0.2526, 0.2484, 0.0822], ["Si", 0.0026, 0.5022, 0.0807], ["Si", 0.2506, 0.7499, 0.0784], ["Si", 0.4947, 0.0005, 0.0802], ["Si", 0.7572, 0.2404, 0.0858], ["Si", 0.5054, 0.4992, 0.0818], ["Si", 0.7422, 0.7577, 0.0803], ["Si", 0.1403, 0.3792, 0.0417], ["Si", 0.3678, 0.1239, 0.0386], ["Si", 0.1203, 0.8763, 0.036], ["Si", 0.3823, 0.6187, 0.039], ["Si", 0.6357, 0.3609, 0.048], ["Si", 0.8749, 0.1403, 0.0381], ["Si", 0.6235, 0.8911, 0.0366], ["Si", 0.8636, 0.624, 0.0425], ["Si", 0.0086, 0.2735, 0.0003], ["Si", 0.2034, 0.045, 0.9972], ["Si", 0.9821, 0.7448, 0.0008], ["Si", 0.2953, 0.4598, 0.9977], ["Si", 0.5061, 0.2521, 0.0047], ["Si", 0.7183, 0.057, 0.9967], ["Si", 0.4991, 0.7536, 0.9996], ["Si", 0.7949, 0.4472, 0.0073], ["B", 0.3512, 0.2125, 0.5364], ["N", 0.5215, 0.2839, 0.9199], ["O", 0.5782, 0.3389, 0.7797], ["O", 0.0286, 0.6325, 0.4902], ["N", 0.2267, 0.5156, 0.9543], ["B", 0.988, 0.4369, 0.7562], ["N", 0.9655, 0.4287, 0.4418], ["B", 0.9748, 0.6736, 0.747], ["N", 0.5781, 0.4384, 0.8664], ["B", 0.2214, 0.9527, 0.7422], ["B", 0.502, 0.8429, 0.8877], ["B", 0.5234, 0.8078, 0.5728], ["N", 0.7194, 0.6898, 0.7466], ["B", 0.6735, 0.7388, 0.6587], ["N", 0.9659, 0.9085, 0.6689], ["O", 0.1492, 0.942, 0.5359], ["B", 0.7037, 0.0995, 0.6046], ["N", 0.4966, 0.0632, 0.4605], ["N", 0.58, 0.6693, 0.9649], ["B", 0.6242, 0.2143, 0.9345], ["N", 0.8285, 0.8244, 0.4489], ["N", 0.9596, 0.5251, 0.9122], ["B", 0.1671, 0.6358, 0.9578], ["B", 0.3791, 0.018, 0.5686], ["O", 0.0015, 0.3994, 0.7187], ["B", 0.8309, 0.9971, 0.8776], ["B", 0.7859, 0.5134, 0.6549], ["B", 0.2938, 0.1669, 0.7595], ["B", 0.5049, 0.0979, 0.648], ["B", 0.1153, 0.687, 0.465], ["N", 0.2686, 0.0222, 0.5927], ["B", 0.8504, 0.9064, 0.9443], ["O", 0.3792, 0.5288, 0.8413], ["N", 0.7834, 0.5538, 0.8629], ["N", 0.2991, 0.866, 0.7592], ["B", 0.8692, 0.6158, 0.8378], ["O", 0.9461, 0.3687, 0.7874], ["O", 0.2249, 0.0165, 0.9482], ["N", 0.7516, 0.6185, 0.9321], ["B", 0.2732, 0.051, 0.6366], ["B", 0.0045, 0.8788, 0.709], ["N", 0.0362, 0.2371, 0.8396], ["B", 0.9829, 0.515, 0.9561], ["N", 0.9421, 0.7365, 0.6234], ["N", 0.7045, 0.2446, 0.8988], ["O", 0.2252, 0.7413, 0.9466], ["B", 0.8305, 0.5591, 0.9033], ["O", 0.7775, 0.0039, 0.9554], ["B", 0.7894, 0.0259, 0.7321], ["N", 0.4614, 0.7083, 0.5927], ["B", 0.774, 0.7214, 0.469], ["B", 0.0184, 0.7981, 0.5936], ["N", 0.3907, 0.0996, 0.5304], ["B", 0.4462, 0.4688, 0.8701], ["O", 0.6723, 0.5085, 0.4929], ["B", 0.8088, 0.038, 0.5415], ["B", 0.754, 0.125, 0.6598], ["B", 0.9469, 0.3459, 0.468], ["N", 0.0997, 0.9446, 0.7253], ["O", 0.0957, 0.2458, 0.5339], ["N", 0.8168, 0.9314, 0.5148], ["N", 0.2989, 0.5252, 0.5854], ["N", 0.3933, 0.4043, 0.7432], ["B", 0.6718, 0.5087, 0.8439], ["N", 0.9298, 0.7774, 0.7305], ["B", 0.1616, 0.9649, 0.5762], ["O", 0.9032, 0.8417, 0.9741], ["B", 0.0231, 0.6799, 0.5263], ["N", 0.9076, 0.1266, 0.5523], ["B", 0.1369, 0.105, 0.9379], ["N", 0.0311, 0.175, 0.7078], ["B", 0.044, 0.299, 0.6955], ["B", 0.2193, 0.6672, 0.6431], ["N", 0.8194, 0.1328, 0.6216], ["N", 0.1325, 0.6339, 0.4258], ["N", 0.6401, 0.8326, 0.5526], ["O", 0.8218, 0.2963, 0.8404], ["O", 0.9056, 0.5212, 0.6409], ["O", 0.6744, 0.4562, 0.9758], ["B", 0.3397, 0.7937, 0.9404], ["B", 0.8786, 0.9276, 0.4735], ["O", 0.4014, 0.8376, 0.9736], ["O", 0.7562, 0.8328, 0.6525], ["N", 0.3416, 0.3471, 0.4215], ["N", 0.7925, 0.1175, 0.7004], ["N", 0.6665, 0.4745, 0.7301], ["B", 0.0494, 0.5486, 0.8802], ["B", 0.1352, 0.0695, 0.7037], ["B", 0.9765, 0.2058, 0.5268], ["O", 0.1076, 0.1274, 0.8992], ["N", 0.694, 0.0531, 0.5649], ["N", 0.7017, 0.652, 0.4401], ["B", 0.3638, 0.4276, 0.5654], ["N", 0.6227, 0.7973, 0.9008], ["B", 0.2624, 0.4934, 0.9139], ["N", 0.0678, 0.9183, 0.6025], ["N", 0.3223, 0.7174, 0.6525], ["N", 0.3804, 0.4414, 0.9067], ["O", 0.3919, 0.7998, 0.9036], ["N", 0.2467, 0.0823, 0.7313], ["B", 0.4317, 0.3609, 0.9366], ["B", 0.9194, 0.1543, 0.5956], ["N", 0.0446, 0.6272, 0.9728], ["B", 0.7262, 0.5808, 0.5228], ["N", 0.2168, 0.2291, 0.787], ["N", 0.6183, 0.1683, 0.9753], ["B", 0.6877, 0.4055, 0.6962], ["B", 0.3862, 0.5243, 0.7443], ["O", 0.1936, 0.5643, 0.8084], ["B", 0.0743, 0.3114, 0.6224], ["N", 0.6639, 0.5373, 0.8012], ["B", 0.6102, 0.4907, 0.5642], ["N", 0.3881, 0.0957, 0.6503], ["B", 0.0132, 0.1556, 0.8741], ["N", 0.3323, 0.925, 0.4892], ["N", 0.3837, 0.6448, 0.745], ["B", 0.1789, 0.506, 0.6023], ["B", 0.1379, 0.2304, 0.8144], ["B", 0.0716, 0.5838, 0.807], ["N", 0.9297, 0.4072, 0.9793], ["N", 0.7215, 0.5332, 0.5626], ["O", 0.0991, 0.3391, 0.661], ["B", 0.3399, 0.7559, 0.7516], ["N", 0.4815, 0.9398, 0.5745], ["O", 0.5225, 0.5099, 0.4437], ["B", 0.7272, 0.8643, 0.8862], ["B", 0.7479, 0.82, 0.5281], ["B", 0.0669, 0.9589, 0.644], ["N", 0.405, 0.3548, 0.9789], ["N", 0.8534, 0.8827, 0.9018], ["N", 0.9674, 0.0105, 0.4599], ["N", 0.7189, 0.9599, 0.8574], ["B", 0.7296, 0.6431, 0.7864], ["B", 0.4641, 0.3151, 0.7619], ["O", 0.8847, 0.0685, 0.7561], ["N", 0.1211, 0.3912, 0.5909], ["B", 0.3005, 0.8321, 0.4608], ["N", 0.774, 0.7002, 0.5109], ["B", 0.6037, 0.3312, 0.8899], ["N", 0.585, 0.0468, 0.8033], ["O", 0.3455, 0.7921, 0.4259], ["N", 0.1219, 0.5932, 0.63], ["N", 0.0969, 0.1603, 0.9755], ["N", 0.6298, 0.1048, 0.6414], ["B", 0.441, 0.7336, 0.6368], ["B", 0.6013, 0.9813, 0.8382], ["B", 0.2127, 0.8911, 0.5064], ["O", 0.024, 0.2043, 0.6103], ["B", 0.8023, 0.2177, 0.8727], ["O", 0.1448, 0.1498, 0.4211], ["B", 0.631, 0.4482, 0.7712], ["O", 0.4994, 0.9249, 0.8574], ["B", 0.882, 0.8239, 0.649], ["B", 0.4167, 0.5903, 0.5827], ["N", 0.4274, 0.1864, 0.7644], ["B", 0.6951, 0.5999, 0.716], ["N", 0.1865, 0.7884, 0.4786], ["B", 0.1641, 0.3191, 0.5574], ["N", 0.0442, 0.7292, 0.5595], ["N", 0.3017, 0.3207, 0.5492], ["B", 0.6062, 0.9576, 0.5613], ["O", 0.7427, 0.9096, 0.7344], ["B", 0.6684, 0.5708, 0.9613], ["B", 0.9148, 0.1341, 0.721], ["O", 0.8248, 0.6928, 0.8088], ["B", 0.9321, 0.2999, 0.8213], ["N", 0.7201, 0.6212, 0.6741], ["N", 0.9995, 0.595, 0.8423], ["B", 0.9834, 0.6145, 0.6316], ["N", 0.1836, 0.5292, 0.8807], ["O", 0.9185, 0.2622, 0.4942], ["N", 0.8876, 0.1161, 0.8792], ["O", 0.5496, 0.7629, 0.6563], ["B", 0.6485, 0.7065, 0.9296], ["B", 0.414, 0.0292, 0.4896], ["N", 0.0134, 0.572, 0.766], ["B", 0.5048, 0.1084, 0.7838], ["B", 0.2538, 0.5419, 0.8437], ["B", 0.6317, 0.5552, 0.4571], ["B", 0.795, 0.798, 0.7374], ["N", 0.1619, 0.0356, 0.6596], ["N", 0.7326, 0.3934, 0.6606], ["N", 0.4853, 0.482, 0.5656]]}, "definitions": "The barrier for holes is the channel's valence edge less the insulator's, and that for electrons is the insulator's conduction edge less the channel's. By our own rule, the glass's valence edge passes over one filled level for every 20 anions, which in oxides usually puts it 0.2 to 0.7 eV under the highest, and with nitrogen can put it further. Its conduction edge passes over up to as many empty levels that are spread over fewer than ten atoms.", "notes_on_the_results": {"why_null": "Most of this design's stacks have no gap, so charge can cross their interfaces and pin the line-up. The mean barriers are left null, as are those of each stack with no gap."}, "run_times": ["r²SCAN and HSE06 on the channel's crystal in our DFT code (8 atoms): 26 s on 16 vCPUs (Intel Xeon).", "melt, quench and vibrations of the glass with PET-MAD, 6 runs (150 atoms): 3,141 to 7,347 s each on 4 vCPUs (AMD EPYC).", "r²SCAN relaxation of the glass in our DFT code, 6 runs (150 atoms): 185 to 853 s each on 16 vCPUs (AMD EPYC, Intel Xeon).", "levels of the glass in our DFT code, once with HSE06 and twice with dielectric-dependent PBE0, 6 runs (150 atoms): 237 to 1,122 s each on 16 vCPUs (AMD EPYC, Intel Xeon).", "melt and quench of the insulator on the channel with PET-MAD, 10 runs (271 atoms): 651 to 1,936 s each on 16 vCPUs (AMD EPYC, Intel Xeon).", "r²SCAN relaxation of the stack in our DFT code, 10 runs (271 atoms): 201 to 418 s each on 16 vCPUs (Intel Xeon)."]}